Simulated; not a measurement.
{"formula": "KAu(IO3)4", "space_group": "C2", "property": "point defect", "of": {"defect": "interstitial H"}, "method": {"name": "HSE06 supercell at one k-point, with the atoms held where r²SCAN left them after a search in PBEsol, and corrected for its size", "program": "VASP 6.6.1, with our DFT code for the band gap and the permittivities, and pydefect 0.10.1 for the correction"}, "notes": ["Charges from +1 to −1 were calculated, in a supercell of 72 atoms whose images lie 10.0 Å apart. There, at one mean-value k-point, away from Γ, VASP relaxed twelve defect structures with PBEsol, and then, with r²SCAN, the best at each charge that the defect held. A relaxation stops, often at its first step in the second functional, once it is predicted to gain under 4 meV more in the first or 8 meV in the second, and that gain is counted. One that runs out of steps may have up to 50 meV left. The size correction (after Kumagai and Oba) uses a static permittivity of 6.8 to 11.2 by axis.", "Only its likeliest places were calculated, so a lower one may have been missed. Only the nearest neighbours are listed, so longer bonds may be left out.", "The remaining notes are on the crystal's structure and ground state.", "In our tests on compounds of Rh, Ir, Pd, Pt or Au with oxygen or a halogen, the gap in r²SCAN was typically 30 to 50% narrower than HSE06's, which may itself be too wide."], "caution": "Some of these results are doubtful; see the notes after them.", "structure": {"cell": {"a": 13.477, "b": 5.485, "c": 8.373, "beta": 108.96}, "sites": [["K", "2a", 0, -0.008, 0], ["Au", "2b", 0, 0.8187, 0.5], ["I", "4c", 0.1533, 0.506, 0.3423], ["I", "4c", 0.1786, 0.5553, 0.8341], ["O", "4c", 0.0263, 0.4297, 0.1983], ["O", "4c", 0.1029, 0.8366, 0.7308], ["O", "4c", 0.1177, 0.82, 0.4043], ["O", "4c", 0.15, 0.3466, 0.5291], ["O", "4c", 0.1984, 0.1473, 0.1888], ["O", "4c", 0.1962, 0.6819, 0.0409]], "relaxed_in": "r²SCAN", "starting_structure": "a calculated one from the Materials Project"}, "values": {"host_band_gap_eV": 3.74, "stable_charges": [1, 0], "further_charges_may_be_stable": true, "transition_levels": [{"charges": "+1/0", "above_valence_band_eV": 2.73, "below_conduction_band_eV": 1.01}]}, "ground_state": {"method": "r²SCAN", "program": "our DFT code", "energy_above_hull_meV_per_atom": 0, "magnetic_order": "none"}, "notes_on_the_results": {"notes": ["VASP then ran HSE06 on four of the defect's structures and on the perfect cell, with the atoms held. Those are the states that were stable in r²SCAN or might become so, and the hybrid hasn't tested any other charge. The valence-band top is the perfect cell's highest level, moved by r²SCAN's step from its k-point to the true top, and the gap of 3.7 eV is HSE06's by our DFT code. These values leave out spin–orbit coupling, which widens the ground state's gap by 0.02 eV.", "As the Fermi level rises through the gap, the defect's charge goes from +1 to 0. (+1/0) lies 2.73 eV above the valence-band top and 1.01 eV below the conduction-band bottom. No negative state was found to be stable in the gap (but no starting structure put a second electron into the first one's distortion).", "Counting from the valence-band top, the study from r²SCAN's energies, in the same gap, has (+1/0) at 2.50 eV. That study's energy at a charge of 0 isn't plain r²SCAN's, whose self-interaction tends to spread a carrier. The trapped electron's energy is taken from its orbital, as calculated in the same structure without that carrier. Not all of that study's levels are settled.", "At a charge of +1, it has 1 O at 1.03 Å. At a charge of 0, with one unpaired electron and 57% of the atoms' spin on one Au, it has 1 O at 1.02 Å.", "At a charge of −1, HSE06 leaves a force of 0.9 eV/Å, net of any in the perfect cell, on an atom of a localised state that misses being stable by 0.43 eV, so that state might gain up to some tenths of an eV by relaxing. With self-interaction taken out, the study in r²SCAN traps an electron 1.24 eV from the conduction-band bottom, at a charge of 0. Methods can differ by half an eV or more on such a carrier, even on one structure.", "HSE06 often makes so wide a gap too narrow, by a few tenths of an eV or, in the widest, by over 2 eV, so levels may lie further from one edge or both than is given, and one just inside the true gap may be missed.", "Another form of this crystal is 2 meV per atom lower, so this one may be unstable to a distortion that this supercell can't hold."], "on_the_method": {"known_error": "This sort of defect wasn't checked systematically, but donors' levels deeper than 0.1 eV were 0.3 eV from measured ones on average, and anion vacancies' 0.5 eV."}}, "run_times": {"this_property": ["Our DFT code, r²SCAN single point (18 atoms, 36 k-points): 22 s on 4 vCPUs (Intel Xeon).", "Our DFT code, HSE06 single point with band energies (18 atoms, 36 k-points, bands at 3 k-points): 4.1 min on 16 vCPUs (Intel Xeon).", "Our DFT code, r²SCAN single point with band energies (18 atoms, 72 k-points, bands at 4 k-points): 38 s on 4 vCPUs (Intel Xeon).", "Our DFT code, r²SCAN DFPT Γ-point phonons, permittivity and Born charges with their ground state (18 atoms, 50 k-points, further k-points of its own for the field's response): 96 s on 16 vCPUs (Intel Xeon).", "pydefect, finite-size charge corrections, 18 runs: 2 to 4 s each on 4 vCPUs, summing to 47 s.", "Its runs, timed or not, include those on the perfect crystal, and the semilocal search for the defect's structures."]}}